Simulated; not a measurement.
{"property": "hyperfine couplings of a paramagnetic defect, as ESR and ENDOR would see them", "host": "wurtzite ZnO", "formula": "ZnO", "defect": "S on a site of O next to a vacancy of O", "symbol": "S_O–v_O", "charge": 1, "spin_S": "1/2", "method": "Every coupling is calculated by DFT, and not measured, in the plane-wave PAW program VASP 6.6.1 (a patched build), with the tensors as in Szász, Hornos, Marsman and Gali (Phys. Rev. B 88, 075202). Each is under its method's name: the screened hybrid HSE06; DD-PBE0, an unscreened hybrid with a share of 1/ε∞ = 0.229 of exact exchange (with ε∞ from r²SCAN in our DFT code); the meta-GGA r²SCAN; or the GGA PBEsol. With less exact exchange a trapped carrier tends to spread further. The cell has 140 sites, on r²SCAN's lattice from our DFT code, with one mean-value k-point, a cutoff of 400 eV and the PAW files O, S_GW and Zn_GW. The starting structure and the spin came from an earlier search over sites, shapes and spins, in r²SCAN and HSE06 in our DFT code. HSE06 relaxed it at that spin, aiming at forces under 0.05 eV/Å. Each method was then made self-consistent at that one structure and spin, from HSE06's orbitals. To show the one k-point's error, which is probably smaller in the hybrids, PBEsol was also run on a 2×2×2 Monkhorst–Pack mesh. The contact term includes VASP's perturbative term for the core's polarisation at O, which VASP finds with a GGA's potential in every method. It leaves out the frozen core's polarisation at S and Zn. The calculation is scalar-relativistic, with no spin–orbit coupling, and so has no g shift and no orbital term. It has no vibrations either. Nuclear spins, moments and abundances are from EasySpin's table, after Stone (IAEA INDC(NDS)-0658 and 0650). For Zn the quadrupole moment is from Stone's later table (INDC(NDS)-0833).", "lab_check": "For nuclei other than transition-metal guests' own, the method passed its check against 73 measured couplings of 45 centres: HSE06's median error in a coupling's size was 7%, with 65 within 30%. DD-PBE0's was 7%, r²SCAN's 10% and PBEsol's 19%. HSE06's median error in 16 measured quadrupole couplings' sizes was 8%, and 58 of 71 centres had the point group of their source's model. Signs weren't checked, and many of the measured values were read from abstracts or from others' tables. Another 8 measured centres have no finished calculation.", "known_error": "In tests in HSE06 on a few centres, the largest coupling of the atom with the most spin changed by up to 7% in a cell twice as large (5 centres, in SiC, AlN, Si₃N₄ and HfO₂), by up to 3% with a higher cutoff and finer grids (9 centres), and by under 1% when relaxed further (10). In the first two of those tests, weaker couplings changed by up to 11% and 6%. All of those were at the Γ point. For five more centres in smaller cells of InGaZnO₄, In₂O₃ and ZnO, three of them at a mean-value point, the higher cutoff and finer grids changed none by over 4%. In narrower gaps the spin reaches further, and the errors are larger: for Se⁺ in Si, in PBEsol, 512 sites on a mesh changed the nearest Si's coupling by about 20%, and a weaker one by over a factor of two. Each PAW file was tested on a few small radicals or free ions, against all-electron X2C in PySCF in the same functional, with the coupling's operator by our own code. Each isotope below has VASP's error in a for the worst test with s-like spin, and for the worst with pure p or d spin, whose a comes from polarisation alone, where there was such a test. Those errors are percentages of the all-electron HSE06 value, and a positive one lies on the side away from zero. With p or d spin, much of r²SCAN's and PBEsol's difference from HSE06 in a is this error in the core's treatment, so b and the atoms' spins compare the functionals more fairly. The field gradients weren't tested in that way. Quadrupole couplings of B, Zn, Ga, Ge and In may be somewhat off. Searching 61 defects again, with three times the random moves, found a lower state at 7 of their 183 stable charges (4%).", "definitions": "Couplings are for H = S·A·I, with the state's whole spin S, and include the sign of the isotope's magnetic moment. The isotropic part a is the contact term. The axial part b is half of the dipolar principal value of largest size, so an axial tensor has a + 2b along its axis and a − b across it. At g = 2, 28.0 MHz splits a line by 1 mT. Vzz is the electric field gradient's principal value of largest size, and η is |Vxx − Vyy|/|Vzz|. In the methods other than HSE06, b and Vzz are from the principal values whose axes lie nearest to HSE06's. An atom's spin is the net spin, in electrons, of all the space that is nearer to it than to any other atom, so a vacancy's is shared among its neighbours. The parts by angular momentum are those within its PAW sphere, which misses much of a diffuse orbital and can take in some of a neighbour's. Places are in Å from the defect's middle. They and the axes are in the Cartesian frame of the primitive cell below. A small v is a vacancy.", "notes": ["In the search this charge was never the lowest, at any Fermi level in the gap, so it would be seen only out of equilibrium, as after light or irradiation."], "structure_in_HSE06": {"in_words": "One S lies on a 4-fold site of O, with 4 Zn at 2.24 to 2.30 Å. A 4-fold site of O is empty, 3.05 Å from the S.", "atoms_as_element_x_y_z_spin": ["S 0.78 -0.45 -1.23 0.05", "Zn -1.08 0.63 -0.61 0.20", "Zn -2.49 -0.51 1.87 0.17", "Zn -0.81 2.41 1.87 0.17", "Zn 1.08 -0.63 1.85 0.08", "Zn 2.69 0.59 -0.66 0.00", "Zn 0.84 -2.63 -0.66 0.00", "Zn 0.83 -0.47 -3.54 0.01"]}, "spin_on_all_atoms_by_element": {"HSE06": {"O": 0.3, "S": 0.05, "Zn": 0.66}, "DD-PBE0": {"O": 0.3, "S": 0.05, "Zn": 0.65}, "r²SCAN": {"O": 0.34, "S": 0.05, "Zn": 0.61}, "PBEsol": {"O": 0.38, "S": 0.04, "Zn": 0.57}, "PBEsol on the mesh": {"O": 0.38, "S": 0.05, "Zn": 0.57}}, "isotopes": {"³³S": {"I": "3/2", "γ/2π_MHz/T": 3.272, "Q_barn": -0.0678, "natural_abundance_percent": 0.76, "tests_on_radicals": {"with s-like spin": {"all_electron_a_in_HSE06_MHz": 230, "VASP's_error_percent": {"HSE06": 1, "r²SCAN": -3, "PBEsol": 3}}, "with pure p spin": {"all_electron_a_in_HSE06_MHz": 34.3, "VASP's_error_percent": {"HSE06": -1, "r²SCAN": -18, "PBEsol": 18}}, "VASP's_error_in_b_in_HSE06_percent": 0}}, "⁶⁷Zn": {"I": "5/2", "γ/2π_MHz/T": 2.669, "Q_barn": 0.122, "natural_abundance_percent": 4.1, "tests_on_radicals": {"with s-like spin": {"all_electron_a_in_HSE06_MHz": 577, "VASP's_error_percent": {"HSE06": -2, "r²SCAN": -1, "PBEsol": 0}}, "VASP's_error_in_b_in_HSE06_percent": 3}}, "¹⁷O": {"I": "5/2", "γ/2π_MHz/T": -5.774, "Q_barn": -0.0256, "natural_abundance_percent": 0.038, "tests_on_radicals": {"with s-like spin": {"all_electron_a_in_HSE06_MHz": -275, "VASP's_error_percent": {"HSE06": 3, "r²SCAN": 15, "PBEsol": 6}}, "with pure p spin": {"all_electron_a_in_HSE06_MHz": -58.8, "VASP's_error_percent": {"HSE06": 5, "r²SCAN": 69, "PBEsol": 19}}, "VASP's_error_in_b_in_HSE06_percent": 2}}}, "about_the_shells": "No symmetry was imposed on the runs. The approximate point group has those of the crystal's operations that keep the nearby atoms within 0.07 Å (0.2 Å in a flexible network, if its bonds match), and the main spins and their couplings within 15%, in HSE06 or on a mesh if one was run. Spins and tensors are averaged over it, since the supercell and its k-point often have less symmetry than the defect. Where they split like nuclei by more than that, the group found is too low. A shell is the nuclei of one element that lie about as far from the defect's middle and whose principal values match within about 5% of the largest, by symmetry or by chance. Its values are their mean, and its place, neighbours and axis are those of one of them. Only the defect's own atoms, those with the most spin and the most strongly coupled are given, and none that lies nearly as close to the defect's image in the next cell. The values are for one frozen structure, whose spin can be gathered on fewer atoms than ESR finds. A real centre that hops or tunnels between like distortions shows their average, and one on another of the host's sites may differ.", "approximate_point_group": "Cs", "shells": [{"nucleus": "³³S", "count": 1, "role": "the defect's own", "place_Å": "0.78 -0.45 -1.23", "from_the_nearest_atom_with_the_most_spin_Å": 2.24, "neighbours": "4 Zn at 2.24 to 2.30 Å", "spin_on_each_atom": {"HSE06": 0.047, "DD-PBE0": 0.047, "r²SCAN": 0.048, "PBEsol": 0.045, "PBEsol on the mesh": 0.049}, "spin_in_its_sphere_in_HSE06": {"s": 0.004, "p": 0.03, "d": 0.001}, "isotropic_a_MHz": {"HSE06": 19.3, "DD-PBE0": 19.0, "r²SCAN": 18.6, "PBEsol": 15.2, "PBEsol on the mesh": 15.1}, "axial_b_MHz": {"HSE06": 4.97, "DD-PBE0": 5.0, "r²SCAN": 4.98, "PBEsol": 4.58, "PBEsol on the mesh": 5.07}, "principal_values_in_HSE06_MHz": [29.2, 14.3, 14.3], "axis_of_b_in_HSE06": "-0.57 0.33 0.75", "quadrupole_coupling_eQVzz/h_MHz": {"HSE06": -5.85, "DD-PBE0": -5.85, "r²SCAN": -5.66, "PBEsol": -5.99, "PBEsol on the mesh": -6.14}, "η_in_HSE06": 0.1}, {"nucleus": "⁶⁷Zn", "count": 1, "role": "the one with the most spin in HSE06", "place_Å": "-1.08 0.63 -0.61", "neighbours": "2 O at 1.93 Å and 1 S at 2.24 Å", "spin_on_each_atom": {"HSE06": 0.198, "DD-PBE0": 0.195, "r²SCAN": 0.182, "PBEsol": 0.156, "PBEsol on the mesh": 0.153}, "spin_in_its_sphere_in_HSE06": {"s": 0.024, "p": 0.043, "d": 0.005}, "isotropic_a_MHz": {"HSE06": 99.3, "DD-PBE0": 97.9, "r²SCAN": 96.3, "PBEsol": 85.3, "PBEsol on the mesh": 83.0}, "axial_b_MHz": {"HSE06": 8.23, "DD-PBE0": 8.21, "r²SCAN": 8.02, "PBEsol": 6.92, "PBEsol on the mesh": 6.83}, "principal_values_in_HSE06_MHz": [116, 91.2, 90.9], "axis_of_b_in_HSE06": "-0.13 0.07 0.99", "quadrupole_coupling_eQVzz/h_MHz": {"HSE06": 26.3, "DD-PBE0": 26.4, "r²SCAN": 25.6, "PBEsol": 27.1, "PBEsol on the mesh": 27.2}, "η_in_HSE06": 0.48}, {"nucleus": "⁶⁷Zn", "count": 2, "place_Å": "-0.81 2.41 1.87", "from_the_nearest_atom_with_the_most_spin_Å": 3.07, "neighbours": "3 O at 1.93 to 1.94 Å", "spin_on_each_atom": {"HSE06": 0.17, "DD-PBE0": 0.168, "r²SCAN": 0.156, "PBEsol": 0.137, "PBEsol on the mesh": 0.136}, "spin_in_its_sphere_in_HSE06": {"s": 0.019, "p": 0.029, "d": 0.008}, "isotropic_a_MHz": {"HSE06": 78.7, "DD-PBE0": 78.1, "r²SCAN": 75.1, "PBEsol": 72.5, "PBEsol on the mesh": 72.4}, "axial_b_MHz": {"HSE06": 6.48, "DD-PBE0": 6.48, "r²SCAN": 6.4, "PBEsol": 5.57, "PBEsol on the mesh": 5.5}, "principal_values_in_HSE06_MHz": [91.7, 72.5, 72.0], "axis_of_b_in_HSE06": "0.05 0.93 0.35", "quadrupole_coupling_eQVzz/h_MHz": {"HSE06": 33.7, "DD-PBE0": 33.9, "r²SCAN": 33.3, "PBEsol": 34.4, "PBEsol on the mesh": 34.5}, "η_in_HSE06": 0.09}, {"nucleus": "¹⁷O", "count": 2, "place_Å": "-2.42 3.26 1.23", "from_the_nearest_atom_with_the_most_spin_Å": 3.49, "neighbours": "4 Zn at 1.93 to 1.99 Å", "spin_on_each_atom": {"HSE06": 0.035, "DD-PBE0": 0.036, "r²SCAN": 0.037, "PBEsol": 0.036, "PBEsol on the mesh": 0.035}, "spin_in_its_sphere_in_HSE06": {"s": 0.003, "p": 0.026}, "isotropic_a_MHz": {"HSE06": -21.5, "DD-PBE0": -21.3, "r²SCAN": -20.3, "PBEsol": -17.9, "PBEsol on the mesh": -17.9}, "core's_part_of_a_in_HSE06_MHz": 4.21, "axial_b_MHz": {"HSE06": -5.41, "DD-PBE0": -5.48, "r²SCAN": -5.78, "PBEsol": -5.26, "PBEsol on the mesh": -5.13}, "principal_values_in_HSE06_MHz": [-32.3, -16.1, -16.0], "axis_of_b_in_HSE06": "-0.48 0.88 -0.02", "quadrupole_coupling_eQVzz/h_MHz": {"HSE06": -0.93, "DD-PBE0": -0.93, "r²SCAN": -0.94, "PBEsol": -0.98, "PBEsol on the mesh": -0.97}, "η_in_HSE06": 0.44}, {"nucleus": "¹⁷O", "count": 2, "place_Å": "-0.78 2.30 3.80", "from_the_nearest_atom_with_the_most_spin_Å": 4.73, "neighbours": "4 Zn at 1.94 to 1.99 Å", "spin_on_each_atom": {"HSE06": 0.022, "DD-PBE0": 0.023, "r²SCAN": 0.023, "PBEsol": 0.022, "PBEsol on the mesh": 0.023}, "spin_in_its_sphere_in_HSE06": {"s": 0.002, "p": 0.018}, "isotropic_a_MHz": {"HSE06": -15.2, "DD-PBE0": -15.1, "r²SCAN": -13.9, "PBEsol": -13.2, "PBEsol on the mesh": -13.3}, "core's_part_of_a_in_HSE06_MHz": 2.69, "axial_b_MHz": {"HSE06": -3.59, "DD-PBE0": -3.63, "r²SCAN": -3.75, "PBEsol": -3.21, "PBEsol on the mesh": -3.4}, "principal_values_in_HSE06_MHz": [-22.3, -11.6, -11.5], "axis_of_b_in_HSE06": "0.07 0.59 0.80", "quadrupole_coupling_eQVzz/h_MHz": {"HSE06": -0.84, "DD-PBE0": -0.84, "r²SCAN": -0.83, "PBEsol": -0.83, "PBEsol on the mesh": -0.83}, "η_in_HSE06": 0.62}, {"nucleus": "¹⁷O", "count": 2, "place_Å": "-2.49 -0.47 -1.35", "from_the_nearest_atom_with_the_most_spin_Å": 1.93, "neighbours": "4 Zn at 1.93 to 2.00 Å", "spin_on_each_atom": {"HSE06": 0.025, "DD-PBE0": 0.026, "r²SCAN": 0.027, "PBEsol": 0.027, "PBEsol on the mesh": 0.026}, "spin_in_its_sphere_in_HSE06": {"s": 0.002, "p": 0.021}, "isotropic_a_MHz": {"HSE06": -13.0, "DD-PBE0": -12.8, "r²SCAN": -12.7, "PBEsol": -10.7, "PBEsol on the mesh": -10.7}, "core's_part_of_a_in_HSE06_MHz": 3.32, "axial_b_MHz": {"HSE06": -4.29, "DD-PBE0": -4.34, "r²SCAN": -4.58, "PBEsol": -4.18, "PBEsol on the mesh": -4.01}, "principal_values_in_HSE06_MHz": [-21.6, -8.75, -8.66], "axis_of_b_in_HSE06": "0.29 0.32 0.90", "quadrupole_coupling_eQVzz/h_MHz": {"HSE06": -1.48, "DD-PBE0": -1.49, "r²SCAN": -1.46, "PBEsol": -1.48, "PBEsol on the mesh": -1.49}, "η_in_HSE06": 0.73}, {"nucleus": "¹⁷O", "count": 2, "place_Å": "0.83 3.21 1.23", "from_the_nearest_atom_with_the_most_spin_Å": 3.71, "neighbours": "4 Zn at 1.93 to 2.00 Å", "spin_on_each_atom": {"HSE06": 0.022, "DD-PBE0": 0.022, "r²SCAN": 0.023, "PBEsol": 0.022, "PBEsol on the mesh": 0.023}, "spin_in_its_sphere_in_HSE06": {"s": 0.002, "p": 0.017}, "isotropic_a_MHz": {"HSE06": -12.8, "DD-PBE0": -12.8, "r²SCAN": -12.0, "PBEsol": -11.0, "PBEsol on the mesh": -11.0}, "core's_part_of_a_in_HSE06_MHz": 2.64, "axial_b_MHz": {"HSE06": -3.44, "DD-PBE0": -3.49, "r²SCAN": -3.64, "PBEsol": -3.21, "PBEsol on the mesh": -3.43}, "principal_values_in_HSE06_MHz": [-19.7, -9.42, -9.39], "axis_of_b_in_HSE06": "0.53 0.85 -0.02", "quadrupole_coupling_eQVzz/h_MHz": {"HSE06": -0.87, "DD-PBE0": -0.87, "r²SCAN": -0.85, "PBEsol": -0.87, "PBEsol on the mesh": -0.88}, "η_in_HSE06": 0.35}, {"nucleus": "⁶⁷Zn", "count": 1, "place_Å": "1.08 -0.63 1.85", "from_the_nearest_atom_with_the_most_spin_Å": 3.51, "neighbours": "3 O at 1.91 to 1.94 Å", "spin_on_each_atom": {"HSE06": 0.075, "DD-PBE0": 0.075, "r²SCAN": 0.065, "PBEsol": 0.062, "PBEsol on the mesh": 0.063}, "spin_in_its_sphere_in_HSE06": {"s": 0.003, "p": 0.009, "d": 0.005}, "isotropic_a_MHz": {"HSE06": 13.8, "DD-PBE0": 13.8, "r²SCAN": 10.7, "PBEsol": 15.3, "PBEsol on the mesh": 16.8}, "axial_b_MHz": {"HSE06": 2.42, "DD-PBE0": 2.43, "r²SCAN": 2.36, "PBEsol": 2.14, "PBEsol on the mesh": 2.17}, "principal_values_in_HSE06_MHz": [18.6, 11.5, 11.2], "axis_of_b_in_HSE06": "0.83 -0.48 0.27", "quadrupole_coupling_eQVzz/h_MHz": {"HSE06": 43.0, "DD-PBE0": 43.1, "r²SCAN": 42.6, "PBEsol": 42.6, "PBEsol on the mesh": 42.5}, "η_in_HSE06": 0.23}], "agreement_between_methods": {"about": "Each is against HSE06. The overlap is 1 − Σ|s − s′|/Σ(|s| + |s′|) over all atoms, and is 1 where their spins are the same. The counts and the mean are over the shells above that have a principal value of 5 MHz or more in HSE06, and the mean is of the changes' sizes, in the principal value whose axis lies nearest to that of HSE06's largest. DD-PBE0 has nearly HSE06's share of exact exchange in this host, so their agreement is little test.", "DD-PBE0": {"overlap_of_the_atoms'_spins": 0.99, "shells_with_the_same_sign_of_a": "8 of 8", "same_strongest_shell": true, "mean_change_in_the_largest_principal_value_percent": 0}, "r²SCAN": {"overlap_of_the_atoms'_spins": 0.94, "shells_with_the_same_sign_of_a": "8 of 8", "same_strongest_shell": true, "mean_change_in_the_largest_principal_value_percent": 4}, "PBEsol": {"overlap_of_the_atoms'_spins": 0.88, "shells_with_the_same_sign_of_a": "8 of 8", "same_strongest_shell": true, "mean_change_in_the_largest_principal_value_percent": 12}}, "host_crystal": {"space_group": "P6_3mc", "primitive_cell_Å": ["3.2354 0.0000 0.0000", "-1.6177 2.8020 0.0000", "0.0000 0.0000 5.2115"], "supercell_matrix": [[2, 4, -1], [1, -3, -1], [-4, -3, -1]], "nearest_image_Å": 12.4}, "run_times": ["a rough start in PBEsol or PBEsol+U, an HSE06 relaxation, and the couplings in HSE06 and then in the three other methods, and in PBEsol on a mesh, in VASP (139 atoms): 6,482 s on 32 vCPUs (AMD EPYC)."]}